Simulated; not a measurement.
{"formula": "CsAcSeS", "space_group": "R3m", "property": "refractive index and optical absorption", "method": {"name": "r²SCAN+rVV10 by independent particles, moved to HSE06's gap, without excitons, local fields, phonons or spin–orbit coupling", "program": "dft", "known_error": "In our tests on 54 crystals with direct gaps over 1.2 eV, it missed the refractive index measured below the gap by 3% on average, while Abbe numbers were about a quarter too high, and absorption near the edge was often only half the measured."}, "notes": ["The onsets share the error of HSE06's gap. In our tests on 150 semiconductors to which it gave 1 to 4 eV, HSE06 missed the measured gap by 0.3 eV on average, and was up to about 1 eV too narrow in ionic ones.", "Coordinates of k are in the reciprocal axes of the conventional cell.", "The remaining notes are on the crystal's structure and ground state.", "The gap in r²SCAN+rVV10 is typically 20 to 30% too narrow, by our tests.", "With spin–orbit coupling a gap in r²SCAN+rVV10 is usually too narrow, so it needn't be nearer the real one than the gap without."], "caution": "Some of these results are doubtful; see the notes after them.", "structure": {"cell": {"a": 4.493, "c": 24.971}, "sites": [["Cs", "3a", 0, 0, 0], ["Ac", "3a", 0, 0, 0.1642], ["Se", "3a", 0, 0, 0.5674], ["S", "3a", 0, 0, 0.7696]], "relaxed_in": "r²SCAN+rVV10", "starting_structure": "a calculated one from the Alexandria database"}, "values": {"refractive_index_at_long_wavelengths": 2.12, "electronic_permittivity": 4.49, "refractive_index_at_589_nm": 2.22, "refractive_index_at_589_nm_by_polarisation": {"across c": 2.24, "along c": 2.17}, "birefringence_at_long_wavelengths": 0.05, "birefringence_at_589_nm": 0.066, "abbe_number": 15, "onset_of_direct_absorption_at_1_per_μm_eV": 3.64, "onset_above_band_gap_eV": 0.13, "onset_of_direct_absorption_at_10_per_μm_eV": 3.95, "direct_absorption_at_589_nm_per_μm": 0, "efficiency_of_an_ideal_solar_cell_0.5_μm_thick_by_direct_absorption_percent": 0.7}, "ground_state": {"method": "r²SCAN+rVV10", "program": "dft", "energy_above_hull_meV_per_atom": 28, "magnetic_order": "none"}, "notes_on_the_results": {"notes": ["Every transition is moved up by 0.54 eV, which makes the least direct gap 3.64 eV, as in HSE06. The band gap in HSE06 is 3.51 eV, and without phonons nothing is absorbed between the two.", "The transition across r²SCAN+rVV10's least direct gap, at the zone-boundary point k = (0, 0.5, 1), is allowed: its Kane energy 2|p|²/m is 1.64 eV, as a mean over polarisations (2.5 across c and 0.00 along c).", "Some polarisation reaches 1 per μm at 3.64 eV, and at 3.93 eV all of them do, a spread of 0.29 eV. By axis, it is first reached at 3.64 eV across c and 3.93 eV along c.", "Up to 11 eV, the mean ε₂, smoothed by 0.1 eV, has peaks of 4.2 at 4.4 eV and 7.5 at 6.6 eV.", "Spin–orbit coupling, which is left out, narrows the least direct gap by 0.09 eV, and may move the onsets by as much."]}, "run_times": {"this_property": ["HSE06 single point with band energies (4 atoms, 49 k-points, bands at 4 k-points): 13 s on 16 vCPUs (Intel Xeon).", "r²SCAN+rVV10 single point with independent-particle optics, 2 runs (4 atoms, 196 k-points): 25 s (1 k-point for the optics, 23 empty bands) and 4.1 min (38 empty bands, k·p interpolation between the k-points) on 4 vCPUs (Intel Xeon).", "Together these used 21 vCPU-minutes."]}}